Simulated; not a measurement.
{"material": "amorphous La₀.₉Si₀.₁O₁.₅₅ on GaAs", "family": "amorphous insulators on silicon, germanium and other cubic channels", "design": {"channel": "GaAs", "host": "La", "guest": "Si", "share": 0.1, "nitrogen": 0}, "what": "one periodic stack of amorphous La₀.₉Si₀.₁O₁.₅₅ and GaAs(001), with two interfaces", "formula": "Ga48La42As40O85Si5", "method": "A stack is periodic, with two abrupt interfaces on GaAs(001), and has no native oxide, interlayer, hydrogen or fixed charge. Both of the channel's faces end in Ga. The insulator has just enough extra anions to take the electrons of the faces' cut bonds. The insulator was melted and quenched between the faces by the learned potential PET-MAD, with every mass set to 25 u, under restraints that keep the channel whole, its back bonds free of anions, the anions apart and the film unpolarised. Then r²SCAN relaxed it for up to about eight steps at one k-point, with the channel's inner planes held, and lined up the two sides by the potentials at their atoms. The insulator's edges are medians over 6 cells of the glass alone, which PET-MAD quenched and r²SCAN relaxed. They are from PBE0 with 1/ε∞ of exact exchange, in one snapshot of PET-MAD's zero-point and 300 K vibrations. The channel's edges are HSE06's at r²SCAN's lattice, with the valence edge raised as spin–orbit coupling raises r²SCAN's. The code is our DFT code, but for the channel's lattice and spin–orbit shift and the glass's ε∞, which are VASP's.", "check_against_measurements": {"summary": "This method failed its check, against internal photoemission from one group on 12 channels and photoemission from seven groups on silicon. Between channels, a change in the insulator's conduction edge over the channel's valence edge was 0.68 eV off (root mean square), where 0.5 was allowed and predicting no change gives 0.70. A change of insulator was 0.69 eV off for electrons, against 0.64, and 0.87 for holes, against 0.92. Without silica, both were about twice as far off as predicting no change. Against internal photoemission, the conduction edges of insulators other than silica lay 0.5 eV too low on silicon, on average, and 0.5 eV too high on germanium. Barriers for holes were 0.7 eV too high on average, and Al₂O₃'s and HfO₂'s on silicon 0.9 to 2.3 eV too high. Nine of the alloy channels weren't compared, SiGe among them. The channel's gap, which the barrier for electrons subtracts, is unchecked, as are the density, the permittivity and the bonds.", "properties": {}}, "caveats": ["The potential feels no long-range field, and it sets where the ions near the interface end up, and so the interface's dipole. Melting eight pairs again in r²SCAN moved their mean barriers by up to 0.7 eV, and the standard errors leave that out.", "A stack has a gap if r²SCAN gives it over 0.3 eV at its one k-point. The others are averaged in, and the mean is unsound if they are the majority.", "By our own rule, a cell is partly crystallised if its cations' strongest Bragg peak is over half a perfect crystal's. Glassy ones have 0.15 to 0.4 of it, and some lie between.", "The hybrid's gaps of these glasses can miss those of real films by about 2 eV either way. Silica's is 9.9 eV against a measured 8.9 (Afanas'ev and Stesmans, 2000)."], "against_photoemission": "This very pair wasn't compared. In the check's AlLaO₃ on GaAs, the insulator's conduction edge over the channel's valence edge is 0.48 eV above one group's measured value, and the barrier for holes is 0.13 eV below what follows from that group's gap of the insulator. This design may miss by another amount.", "this_stack": {"electron_barrier_ev": 2.011, "hole_barrier_ev": 2.198, "r2scan_gap_at_one_k_point_ev": 1.882}, "mean_of_all_stacks": {"electron_barrier_ev": 2.08, "hole_barrier_ev": 2.129, "percent_with_a_gap": 100.0}, "partly_crystallised": false, "strongest_bragg_peak_of_the_cations": 0.221, "mean_atom_of_the_channel_faces": {"bonds_to_insulator_anions": 1.938, "bonds_to_insulator_cations": 0.0, "bonds_along_the_face": 0.0, "share_with_under_four_bonds": 0.062}, "largest_force_left_ev_angstrom": 0.116, "quench_ps": 13.8, "structure_from_learned_potential": {"lattice_angstrom": [[11.336, 0.0, 0.0], [0.0, 11.336, 0.0], [0.0, 0.0, 33.463]], "sites_fractional": [["Ga", 0.0298, 0.0186, 0.425], ["Ga", 0.2176, 0.2491, 0.4266], ["Ga", 0.9795, 0.4972, 0.4188], ["Ga", 0.2772, 0.7697, 0.425], ["Ga", 0.4832, 0.9896, 0.4223], ["Ga", 0.8038, 0.2618, 0.4278], ["Ga", 0.5273, 0.5031, 0.4218], ["Ga", 0.7404, 0.7158, 0.4231], ["As", 0.1191, 0.3785, 0.3799], ["As", 0.3677, 0.1339, 0.3848], ["As", 0.1324, 0.8738, 0.3832], ["As", 0.3786, 0.6185, 0.3843], ["As", 0.6383, 0.3593, 0.3838], ["As", 0.8839, 0.1182, 0.3814], ["As", 0.6279, 0.872, 0.3836], ["As", 0.8721, 0.6263, 0.3761], ["Ga", 0.0007, 0.2499, 0.3376], ["Ga", 0.2517, 0.0032, 0.3396], ["Ga", 0.0036, 0.7542, 0.3384], ["Ga", 0.251, 0.5005, 0.3392], ["Ga", 0.5003, 0.2493, 0.3404], ["Ga", 0.7484, 0.9975, 0.3392], ["Ga", 0.5004, 0.7488, 0.3399], ["Ga", 0.746, 0.4933, 0.3381], ["As", 0.125, 0.125, 0.2964], ["As", 0.375, 0.375, 0.2964], ["As", 0.125, 0.625, 0.2964], ["As", 0.375, 0.875, 0.2964], ["As", 0.625, 0.125, 0.2964], ["As", 0.875, 0.375, 0.2964], ["As", 0.625, 0.625, 0.2964], ["As", 0.875, 0.875, 0.2964], ["Ga", 0.0, 0.0, 0.2541], ["Ga", 0.25, 0.25, 0.2541], ["Ga", 0.0, 0.5, 0.2541], ["Ga", 0.25, 0.75, 0.2541], ["Ga", 0.5, 0.0, 0.2541], ["Ga", 0.75, 0.25, 0.2541], ["Ga", 0.5, 0.5, 0.2541], ["Ga", 0.75, 0.75, 0.2541], ["As", 0.125, 0.375, 0.2117], ["As", 0.375, 0.125, 0.2117], ["As", 0.125, 0.875, 0.2117], ["As", 0.375, 0.625, 0.2117], ["As", 0.625, 0.375, 0.2117], ["As", 0.875, 0.125, 0.2117], ["As", 0.625, 0.875, 0.2117], ["As", 0.875, 0.625, 0.2117], ["Ga", 0.0, 0.25, 0.1694], ["Ga", 0.25, 0.0, 0.1694], ["Ga", 0.0, 0.75, 0.1694], ["Ga", 0.25, 0.5, 0.1694], ["Ga", 0.5, 0.25, 0.1694], ["Ga", 0.75, 0.0, 0.1694], ["Ga", 0.5, 0.75, 0.1694], ["Ga", 0.75, 0.5, 0.1694], ["As", 0.125, 0.125, 0.127], ["As", 0.375, 0.375, 0.127], ["As", 0.125, 0.625, 0.127], ["As", 0.375, 0.875, 0.127], ["As", 0.625, 0.125, 0.127], ["As", 0.875, 0.375, 0.127], ["As", 0.625, 0.625, 0.127], ["As", 0.875, 0.875, 0.127], ["Ga", 0.002, 0.0021, 0.0831], ["Ga", 0.2507, 0.2506, 0.084], ["Ga", 0.9973, 0.5077, 0.0826], ["Ga", 0.2451, 0.7545, 0.083], ["Ga", 0.4964, 0.0048, 0.087], ["Ga", 0.7497, 0.2512, 0.0853], ["Ga", 0.5055, 0.4941, 0.0837], ["Ga", 0.7547, 0.7443, 0.0842], ["As", 0.1236, 0.3775, 0.0403], ["As", 0.3862, 0.1323, 0.0414], ["As", 0.126, 0.8854, 0.0354], ["As", 0.3855, 0.6329, 0.0424], ["As", 0.6282, 0.3642, 0.039], ["As", 0.8789, 0.135, 0.0429], ["As", 0.6286, 0.8829, 0.0493], ["As", 0.8775, 0.6321, 0.0342], ["Ga", 0.9828, 0.2672, 0.9963], ["Ga", 0.2889, 0.9939, 0.9982], ["Ga", 0.9642, 0.8071, 0.9915], ["Ga", 0.2566, 0.5084, 0.0055], ["Ga", 0.5358, 0.2126, 0.9927], ["Ga", 0.7398, 0.0133, 0.0063], ["Ga", 0.5002, 0.7826, 0.0047], ["Ga", 0.7735, 0.4669, 0.9978], ["La", 0.5449, 0.355, 0.5906], ["La", 0.3181, 0.5389, 0.499], ["La", 0.9647, 0.6269, 0.8935], ["O", 0.8746, 0.4129, 0.535], ["O", 0.4935, 0.434, 0.4713], ["O", 0.4655, 0.5338, 0.6182], ["O", 0.1623, 0.2411, 0.5583], ["O", 0.9328, 0.7862, 0.6435], ["O", 0.0265, 0.5636, 0.6371], ["O", 0.6789, 0.5193, 0.9552], ["O", 0.5399, 0.6903, 0.6999], ["O", 0.8404, 0.1837, 0.6733], ["O", 0.6875, 0.1631, 0.6097], ["La", 0.456, 0.9647, 0.9147], ["La", 0.7325, 0.7666, 0.6939], ["La", 0.8067, 0.8985, 0.9079], ["La", 0.8505, 0.8999, 0.5893], ["O", 0.4269, 0.6713, 0.5331], ["O", 0.3135, 0.069, 0.508], ["O", 0.952, 0.2861, 0.8271], ["La", 0.1079, 0.4269, 0.8353], ["O", 0.8829, 0.8053, 0.8494], ["La", 0.2184, 0.4226, 0.7292], ["O", 0.6699, 0.8417, 0.6187], ["La", 0.2543, 0.795, 0.8151], ["O", 0.9741, 0.6542, 0.7061], ["O", 0.5266, 0.1859, 0.7741], ["O", 0.9625, 0.088, 0.5762], ["La", 0.7743, 0.3925, 0.8113], ["O", 0.3736, 0.4359, 0.8745], ["O", 0.0484, 0.5576, 0.4643], ["O", 0.4164, 0.8748, 0.5883], ["O", 0.1092, 0.1447, 0.4484], ["O", 0.5552, 0.0578, 0.4658], ["La", 0.8, 0.1949, 0.5465], ["La", 0.2236, 0.9031, 0.6158], ["La", 0.4178, 0.4969, 0.8051], ["O", 0.2349, 0.3375, 0.6219], ["O", 0.1624, 0.883, 0.5453], ["O", 0.7034, 0.2666, 0.8664], ["O", 0.507, 0.1789, 0.6958], ["La", 0.3279, 0.6334, 0.9], ["O", 0.1527, 0.6329, 0.8571], ["O", 0.753, 0.9933, 0.5361], ["O", 0.5986, 0.7546, 0.961], ["O", 0.6321, 0.9275, 0.8707], ["La", 0.0497, 0.2134, 0.6305], ["O", 0.3112, 0.2026, 0.7385], ["O", 0.3079, 0.8428, 0.8942], ["O", 0.614, 0.4988, 0.8312], ["O", 0.5366, 0.6061, 0.9051], ["La", 0.443, 0.2178, 0.4943], ["La", 0.9708, 0.9731, 0.8147], ["O", 0.8996, 0.7268, 0.5549], ["O", 0.0284, 0.4525, 0.7646], ["O", 0.9399, 0.0407, 0.8856], ["O", 0.7522, 0.6874, 0.9065], ["O", 0.1014, 0.0959, 0.7702], ["O", 0.8423, 0.9138, 0.9785], ["O", 0.8683, 0.3594, 0.9713], ["O", 0.4391, 0.687, 0.8313], ["O", 0.0604, 0.2051, 0.9528], ["La", 0.6976, 0.1325, 0.7244], ["O", 0.0097, 0.7961, 0.9377], ["O", 0.6407, 0.6038, 0.4441], ["O", 0.1627, 0.7372, 0.6577], ["O", 0.1639, 0.9774, 0.8436], ["O", 0.3937, 0.8791, 0.9797], ["O", 0.8018, 0.0948, 0.783], ["La", 0.6977, 0.4689, 0.4974], ["La", 0.5489, 0.6979, 0.5869], ["Si", 0.45, 0.2372, 0.7358], ["O", 0.2308, 0.7287, 0.4763], ["O", 0.3927, 0.1895, 0.5877], ["La", 0.5302, 0.9969, 0.6391], ["O", 0.0266, 0.4309, 0.8995], ["Si", 0.7631, 0.2501, 0.6393], ["O", 0.3178, 0.8914, 0.758], ["O", 0.3534, 0.3884, 0.5553], ["O", 0.0545, 0.3189, 0.6939], ["O", 0.4641, 0.2769, 0.9483], ["O", 0.7533, 0.7088, 0.7687], ["O", 0.4396, 0.106, 0.8616], ["O", 0.8759, 0.3973, 0.4467], ["O", 0.9845, 0.9537, 0.4741], ["O", 0.1464, 0.5326, 0.5443], ["O", 0.3568, 0.9203, 0.6696], ["La", 0.3588, 0.8685, 0.5157], ["O", 0.2835, 0.6084, 0.7644], ["La", 0.8611, 0.5528, 0.5889], ["La", 0.2733, 0.1506, 0.8197], ["O", 0.2586, 0.3291, 0.4726], ["La", 0.1141, 0.0678, 0.519], ["La", 0.2269, 0.0272, 0.7177], ["O", 0.0666, 0.8211, 0.7828], ["La", 0.5595, 0.3915, 0.8999], ["O", 0.1382, 0.0489, 0.6529], ["La", 0.5412, 0.498, 0.6835], ["La", 0.0559, 0.3941, 0.5062], ["La", 0.2454, 0.5393, 0.615], ["La", 0.0177, 0.7447, 0.4973], ["O", 0.2604, 0.3547, 0.7975], ["O", 0.6683, 0.3448, 0.6561], ["O", 0.8203, 0.7718, 0.4663], ["O", 0.2644, 0.4992, 0.9526], ["La", 0.25, 0.2878, 0.9305], ["O", 0.3139, 0.5377, 0.6812], ["O", 0.6145, 0.2959, 0.5309], ["Si", 0.0247, 0.6912, 0.662], ["O", 0.4548, 0.3825, 0.7369], ["Si", 0.643, 0.6442, 0.9345], ["Si", 0.2854, 0.2812, 0.5796], ["La", 0.9731, 0.2413, 0.7573], ["La", 0.3417, 0.7346, 0.7109], ["La", 0.8864, 0.4551, 0.6926], ["O", 0.7869, 0.349, 0.7419], ["O", 0.3901, 0.8735, 0.4436], ["La", 0.1302, 0.9678, 0.91], ["O", 0.1719, 0.2312, 0.8722], ["O", 0.6595, 0.9598, 0.6926], ["La", 0.6242, 0.1031, 0.8328], ["O", 0.797, 0.1836, 0.4762], ["O", 0.6661, 0.5352, 0.5624], ["O", 0.8822, 0.5481, 0.835], ["O", 0.7495, 0.5799, 0.6603], ["O", 0.6317, 0.0897, 0.9726], ["La", 0.7566, 0.9743, 0.4708], ["La", 0.6598, 0.7022, 0.8341], ["La", 0.952, 0.6628, 0.7797], ["O", 0.8607, 0.3267, 0.6137], ["O", 0.2786, 0.0634, 0.9468], ["La", 0.9294, 0.2536, 0.8991]]}, "structure_after_r2scan": {"lattice_angstrom": [[11.336, 0.0, 0.0], [0.0, 11.336, 0.0], [0.0, 0.0, 33.463]], "sites_fractional": [["Ga", 0.0246, 0.0141, 0.4238], ["Ga", 0.2089, 0.2468, 0.4259], ["Ga", 0.974, 0.4961, 0.4198], ["Ga", 0.2741, 0.7685, 0.4247], ["Ga", 0.4775, 0.9881, 0.4221], ["Ga", 0.8011, 0.258, 0.428], ["Ga", 0.5209, 0.5018, 0.4207], ["Ga", 0.7326, 0.7143, 0.4229], ["As", 0.1144, 0.3795, 0.3798], ["As", 0.3636, 0.134, 0.3845], ["As", 0.1309, 0.8725, 0.3823], ["As", 0.3752, 0.6187, 0.3833], ["As", 0.6363, 0.3583, 0.3836], ["As", 0.8808, 0.1167, 0.3806], ["As", 0.6229, 0.8709, 0.383], ["As", 0.8695, 0.6268, 0.3766], ["Ga", 0.9989, 0.2484, 0.3377], ["Ga", 0.2506, 0.0023, 0.3395], ["Ga", 0.0021, 0.7526, 0.3386], ["Ga", 0.249, 0.499, 0.3392], ["Ga", 0.499, 0.2481, 0.3406], ["Ga", 0.7461, 0.9957, 0.3393], ["Ga", 0.4983, 0.7473, 0.3396], ["Ga", 0.7453, 0.4925, 0.3385], ["As", 0.125, 0.125, 0.2964], ["As", 0.375, 0.375, 0.2964], ["As", 0.125, 0.625, 0.2964], ["As", 0.375, 0.875, 0.2964], ["As", 0.625, 0.125, 0.2964], ["As", 0.875, 0.375, 0.2964], ["As", 0.625, 0.625, 0.2964], ["As", 0.875, 0.875, 0.2964], ["Ga", 0.0, 0.0, 0.2541], ["Ga", 0.25, 0.25, 0.2541], ["Ga", 0.0, 0.5, 0.2541], ["Ga", 0.25, 0.75, 0.2541], ["Ga", 0.5, 0.0, 0.2541], ["Ga", 0.75, 0.25, 0.2541], ["Ga", 0.5, 0.5, 0.2541], ["Ga", 0.75, 0.75, 0.2541], ["As", 0.125, 0.375, 0.2117], ["As", 0.375, 0.125, 0.2117], ["As", 0.125, 0.875, 0.2117], ["As", 0.375, 0.625, 0.2117], ["As", 0.625, 0.375, 0.2117], ["As", 0.875, 0.125, 0.2117], ["As", 0.625, 0.875, 0.2117], ["As", 0.875, 0.625, 0.2117], ["Ga", 0.0, 0.25, 0.1694], ["Ga", 0.25, 0.0, 0.1694], ["Ga", 0.0, 0.75, 0.1694], ["Ga", 0.25, 0.5, 0.1694], ["Ga", 0.5, 0.25, 0.1694], ["Ga", 0.75, 0.0, 0.1694], ["Ga", 0.5, 0.75, 0.1694], ["Ga", 0.75, 0.5, 0.1694], ["As", 0.125, 0.125, 0.127], ["As", 0.375, 0.375, 0.127], ["As", 0.125, 0.625, 0.127], ["As", 0.375, 0.875, 0.127], ["As", 0.625, 0.125, 0.127], ["As", 0.875, 0.375, 0.127], ["As", 0.625, 0.625, 0.127], ["As", 0.875, 0.875, 0.127], ["Ga", 0.0025, 0.0005, 0.0835], ["Ga", 0.2503, 0.2503, 0.0844], ["Ga", 0.9957, 0.5076, 0.0828], ["Ga", 0.2451, 0.7533, 0.0827], ["Ga", 0.4941, 0.0065, 0.0877], ["Ga", 0.7478, 0.253, 0.0854], ["Ga", 0.5034, 0.4951, 0.0834], ["Ga", 0.7545, 0.7438, 0.0844], ["As", 0.1184, 0.372, 0.0419], ["As", 0.3827, 0.1303, 0.0419], ["As", 0.1223, 0.8815, 0.0358], ["As", 0.3832, 0.6317, 0.0414], ["As", 0.6225, 0.3634, 0.0396], ["As", 0.8774, 0.1334, 0.045], ["As", 0.6257, 0.8828, 0.0514], ["As", 0.8736, 0.6297, 0.0346], ["Ga", 0.9772, 0.2628, 0.9972], ["Ga", 0.2832, 0.9909, 0.9992], ["Ga", 0.9559, 0.8036, 0.9927], ["Ga", 0.2475, 0.5049, 0.0071], ["Ga", 0.5318, 0.2091, 0.9931], ["Ga", 0.7367, 0.0137, 0.0091], ["Ga", 0.499, 0.7859, 0.0058], ["Ga", 0.7669, 0.4656, 0.9983], ["La", 0.5329, 0.349, 0.5901], ["La", 0.3081, 0.5348, 0.4985], ["La", 0.9366, 0.6358, 0.8917], ["O", 0.8629, 0.4086, 0.5355], ["O", 0.4811, 0.4324, 0.4693], ["O", 0.4466, 0.5235, 0.6176], ["O", 0.1528, 0.2226, 0.5623], ["O", 0.9194, 0.7822, 0.6428], ["O", 0.0095, 0.5573, 0.6356], ["O", 0.6773, 0.5201, 0.9552], ["O", 0.5181, 0.6847, 0.6989], ["O", 0.8206, 0.1751, 0.6741], ["O", 0.6704, 0.1617, 0.6094], ["La", 0.428, 0.9589, 0.9121], ["La", 0.7085, 0.7656, 0.6921], ["La", 0.7756, 0.9002, 0.9124], ["La", 0.8342, 0.8971, 0.5891], ["O", 0.4163, 0.6674, 0.5323], ["O", 0.3038, 0.0652, 0.5095], ["O", 0.9241, 0.2858, 0.8283], ["La", 0.083, 0.4254, 0.8368], ["O", 0.8464, 0.8144, 0.8511], ["La", 0.1977, 0.4224, 0.7308], ["O", 0.6516, 0.8394, 0.6175], ["La", 0.2261, 0.7974, 0.8172], ["O", 0.9612, 0.6458, 0.7045], ["O", 0.5089, 0.1907, 0.7772], ["O", 0.947, 0.0831, 0.5768], ["La", 0.7485, 0.3948, 0.8119], ["O", 0.3523, 0.4312, 0.8781], ["O", 0.0404, 0.5538, 0.466], ["O", 0.394, 0.8648, 0.5895], ["O", 0.1042, 0.139, 0.4469], ["O", 0.5493, 0.0588, 0.4648], ["La", 0.7878, 0.1909, 0.5471], ["La", 0.2004, 0.9004, 0.6167], ["La", 0.3922, 0.5014, 0.8087], ["O", 0.2228, 0.3314, 0.6231], ["O", 0.1465, 0.8798, 0.5436], ["O", 0.6831, 0.2722, 0.869], ["O", 0.4856, 0.1833, 0.699], ["La", 0.2989, 0.6328, 0.9023], ["O", 0.1209, 0.6318, 0.856], ["O", 0.741, 0.9907, 0.5352], ["O", 0.6086, 0.7575, 0.9658], ["O", 0.6077, 0.9321, 0.8728], ["La", 0.033, 0.21, 0.6316], ["O", 0.2919, 0.2011, 0.7424], ["O", 0.273, 0.8413, 0.8979], ["O", 0.5897, 0.5035, 0.8335], ["O", 0.5021, 0.6069, 0.9176], ["La", 0.4301, 0.2161, 0.4932], ["La", 0.9433, 0.9775, 0.8175], ["O", 0.8883, 0.7234, 0.5545], ["O", 0.0079, 0.4504, 0.7667], ["O", 0.9074, 0.0412, 0.889], ["O", 0.7215, 0.6871, 0.9036], ["O", 0.0783, 0.0968, 0.7719], ["O", 0.8392, 0.915, 0.9816], ["O", 0.8593, 0.3532, 0.9745], ["O", 0.3942, 0.6829, 0.8387], ["O", 0.0477, 0.2011, 0.9528], ["La", 0.6732, 0.13, 0.7249], ["O", 0.9934, 0.7925, 0.9387], ["O", 0.6337, 0.6012, 0.4432], ["O", 0.1474, 0.7299, 0.6568], ["O", 0.136, 0.9814, 0.8471], ["O", 0.3916, 0.8801, 0.9809], ["O", 0.7716, 0.0924, 0.7854], ["La", 0.6863, 0.4636, 0.4973], ["La", 0.5316, 0.6914, 0.5883], ["Si", 0.4296, 0.2398, 0.7393], ["O", 0.2237, 0.724, 0.475], ["O", 0.3808, 0.1736, 0.5959], ["La", 0.5054, 0.9961, 0.638], ["O", 0.9787, 0.4414, 0.8978], ["Si", 0.7456, 0.2448, 0.6403], ["O", 0.2927, 0.8872, 0.7585], ["O", 0.3469, 0.3603, 0.5541], ["O", 0.0334, 0.3167, 0.6948], ["O", 0.4558, 0.2736, 0.95], ["O", 0.7429, 0.7147, 0.7643], ["O", 0.4116, 0.1033, 0.8621], ["O", 0.8708, 0.3943, 0.4463], ["O", 0.9771, 0.9479, 0.472], ["O", 0.1436, 0.5216, 0.5454], ["O", 0.3328, 0.9211, 0.6702], ["La", 0.3449, 0.8632, 0.5168], ["O", 0.2563, 0.61, 0.765], ["La", 0.8428, 0.551, 0.5891], ["La", 0.247, 0.1521, 0.8207], ["O", 0.2455, 0.3252, 0.4725], ["La", 0.1026, 0.0644, 0.5184], ["La", 0.2073, 0.0273, 0.7189], ["O", 0.0387, 0.8257, 0.7851], ["La", 0.5422, 0.399, 0.9021], ["O", 0.1142, 0.044, 0.6554], ["La", 0.5165, 0.4908, 0.6841], ["La", 0.0451, 0.3894, 0.5075], ["La", 0.2288, 0.5315, 0.6157], ["La", 0.0071, 0.7441, 0.4976], ["O", 0.2378, 0.3568, 0.7994], ["O", 0.6514, 0.3387, 0.6581], ["O", 0.8088, 0.7702, 0.4665], ["O", 0.2389, 0.4915, 0.9546], ["La", 0.242, 0.2827, 0.9305], ["O", 0.2978, 0.5333, 0.6825], ["O", 0.6026, 0.2917, 0.5293], ["Si", 0.0092, 0.6842, 0.6604], ["O", 0.4322, 0.3853, 0.7401], ["Si", 0.6265, 0.6444, 0.9371], ["Si", 0.2764, 0.2646, 0.583], ["La", 0.9506, 0.2415, 0.7578], ["La", 0.3208, 0.7328, 0.7114], ["La", 0.8621, 0.4493, 0.6908], ["O", 0.7656, 0.3479, 0.7423], ["O", 0.386, 0.8716, 0.4437], ["La", 0.1026, 0.9744, 0.9139], ["O", 0.1465, 0.2387, 0.8737], ["O", 0.6329, 0.9585, 0.6921], ["La", 0.6051, 0.1076, 0.8351], ["O", 0.7988, 0.1803, 0.4763], ["O", 0.6498, 0.5302, 0.5617], ["O", 0.84, 0.5678, 0.8312], ["O", 0.73, 0.5779, 0.6577], ["O", 0.6335, 0.0912, 0.9748], ["La", 0.7484, 0.9729, 0.4702], ["La", 0.6656, 0.7075, 0.8308], ["La", 0.9415, 0.6598, 0.7758], ["O", 0.8442, 0.3241, 0.6158], ["O", 0.2637, 0.0623, 0.9491], ["La", 0.9035, 0.2554, 0.9008]]}, "definitions": "The barrier for holes is the channel's valence edge less the insulator's, and that for electrons is the insulator's conduction edge less the channel's. By our own rule, the glass's valence edge passes over one filled level for every 20 anions, which in oxides usually puts it 0.2 to 0.7 eV under the highest, and with nitrogen can put it further. Its conduction edge passes over up to as many empty levels that are spread over fewer than ten atoms.", "run_times": ["r²SCAN and HSE06 on the channel's crystal in our DFT code (8 atoms): 46 s on 16 vCPUs (Intel Xeon).", "melt, quench and vibrations of the glass with PET-MAD, 6 runs (97 atoms): 786 to 857 s each on 4 vCPUs (Intel Xeon).", "r²SCAN relaxation of the glass in our DFT code, 6 runs (97 atoms): 129 to 767 s each on 16 vCPUs (AMD EPYC, Intel Xeon).", "levels of the glass in our DFT code, once with HSE06 and twice with dielectric-dependent PBE0, 6 runs (97 atoms): 252 to 488 s each on 16 vCPUs (AMD EPYC, Intel Xeon).", "melt and quench of the insulator on the channel with PET-MAD, 10 runs (220 atoms): 1,036 to 1,481 s each on 16 vCPUs (AMD EPYC).", "r²SCAN relaxation of the stack in our DFT code, 10 runs (220 atoms): 282 to 571 s each on 16 vCPUs (AMD EPYC, Intel Xeon)."]}